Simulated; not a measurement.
{"formula": "K2Cr2GeSe6", "space_group": "C2/m", "property": "effective masses", "method": {"name": "r²SCAN+rVV10 without spin–orbit coupling or phonons, as the bare bands' conductivity masses, averaged over each edge's carriers at 300 K", "program": "The DFT code and BoltzTraP2 26.3.1", "known_error": "We have no test on magnets, whose masses depend strongly on the functional."}, "notes": ["A carrier's mass is the harmonic mean over directions.", "The distance to the next band is the least at one k-point, among the states within 0.1 eV of the edge.", "The moments are held in their order, which a real crystal may have lost at 300 K. Another order, even of nearly the same energy, can halve or double a heavy mass.", "Values are capped at 50 mₑ. A heavier mass is only rough, and the interpolation's noise can make it far too light.", "The remaining notes are on the crystal's structure and ground state.", "Without a U, the gap in r²SCAN+rVV10 of a compound with moments on an open d shell can be several times too narrow.", "r²SCAN+rVV10 can choose the wrong magnetic order, or give one to a crystal that really has none."], "structure": {"cell": {"a": 6.422, "b": 11.116, "c": 7.963, "beta": 105.42}, "sites": [["K", "4g", 0, 0.1674, 0], ["Cr", "4h", 0, 0.3326, 0.5], ["Ge", "2c", 0, 0, 0.5], ["Se", "4i", 0.2744, 0, 0.3182], ["Se", "8j", 0.2291, 0.1671, 0.6806]], "relaxed_in": "r²SCAN+rVV10", "starting_structure": "a calculated one from the Alexandria database"}, "values": {"electron_mass_mₑ": 1.5, "electron_masses_by_direction_mₑ": {"along a": 0.9, "along b": 1.3, "normal to the ab plane": 13}, "electron_density_of_states_mass_mₑ": 3.0, "effective_density_of_conduction_states_at_300_K_per_cm3": 1.3e+20, "distance_to_the_next_conduction_band_of_its_spin_eV": 0.05, "hole_mass_mₑ": 0.85, "hole_masses_by_direction_mₑ": {"along b": 0.41, "along a": 0.93, "normal to the ab plane": "over 50"}, "hole_density_of_states_mass_mₑ": 2.2, "effective_density_of_valence_states_at_300_K_per_cm3": 8.2e+19, "distance_to_the_next_valence_band_of_its_spin_eV": 0.0}, "ground_state": {"method": "r²SCAN+rVV10", "program": "dft", "energy_above_hull_meV_per_atom": 39, "magnetic_order": "antiferromagnetic"}, "notes_on_the_results": {"notes": ["Holes: 0.41 mₑ along b, 0.93 along a and 73 normal to the ab plane, with a harmonic mean of 0.85. Their density-of-states mass, with all bands and valleys, is 2.20 mₑ. At the edge's own wavevector, the next band of its spin lies 0.04 eV lower. Among the states within 0.1 eV of the edge, that vertical distance falls to zero.", "The magnetic cell is twice as large as the crystal's primitive cell. That folds the bands, so the next band can be the same one, brought from another wavevector."]}, "run_times": {"this_property": ["r²SCAN+rVV10 single point with band energies, 7 runs (22 atoms, 80 k-points, spin-polarised): from 55 s (bands at 1 k-point) to 4.9 min (bands at 320 k-points) on 16 vCPUs (Intel Xeon), summing to 24 min.", "BoltzTraP2, band interpolation and Boltzmann transport (22 atoms, 10 bands, 785 irreducible k-points): 20 s on 4 vCPUs (Intel Xeon).", "Together these used 6.4 vCPU-hours."]}}